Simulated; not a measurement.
{"formula": "KAlSiO4", "space_group": "P31c", "property": "surface energy and band edges", "of": {"face": "(1 0 -1 2)", "terminations": ["O, with O at 0.43 Å and Al at 0.62 Å beneath it as cut", "O, with O at 0.52 Å and Si at 0.63 Å beneath it as cut"]}, "method": {"name": "r²SCAN on a slab", "program": "dft"}, "notes": ["The cut parts a slightly buckled plane of atoms, and a face that ends in the whole plane can have very different values.", "The cut breaks 12.4 K–O (2.93 to 2.97 Å), 4.7 Al–O (1.74 Å) and 1.6 Si–O (1.62 Å) bonds per nm², for the two new faces together.", "The slab's two sides differ, so its energy and stress are their means, and any pair of numbers is in the order of the terminations.", "The slab is bare and stoichiometric. A learned potential (PET-OMat) chose its cut.", "The remaining notes are on the crystal's structure and ground state.", "The gap in r²SCAN is typically 20 to 30% too narrow, by our tests."], "caution": "Some of these results are doubtful; see the notes after them.", "values": {"mean_surface_energy_J_per_m2": null, "ionisation_energy_eV": null, "electron_affinity_eV": null}, "structure": {"cell": {"a": 5.147, "c": 8.774}, "sites": [["K", "2a", 0, 0, 0], ["Al", "2b", "1/3", "2/3", 0.1929], ["Si", "2b", "1/3", "2/3", 0.8107], ["O", "2b", "1/3", "2/3", 0.9951], ["O", "6c", 0.0149, 0.3909, 0.7526]], "relaxed_in": "r²SCAN", "starting_structure": "a measured one from the Crystallography Open Database", "slab": {"atoms": 84, "thickness_A": 18.8, "surface_cell": {"a": 5.15, "b": 12.51, "gamma": 90.0}}}, "ground_state": {"method": "r²SCAN", "program": "dft", "energy_above_hull_meV_per_atom": 0, "magnetic_order": "none"}, "notes_on_the_results": {"notes": ["As cut, the slab has an electric field inside, from a polar cut or from charge that passes between its sides, and it wasn't relaxed. Another termination of this face needn't have one. Such a field tilts a slab's levels, and makes its energy depend on its thickness. So its figures are unreliable, and none is given as a value."], "on_the_method": {"known_error": "None applies, since it gives no value."}}, "run_times": {"this_property": ["The learned potential PET-OMat, first guess at the structure, which DFT may not use (14 atoms): 11 s on 4 vCPUs (AMD EPYC).", "The learned potential PET-OMat, screening and relaxations of candidate slabs, 5 runs (at most 128 atoms): from 1.9 min (1 face) to 14 min (13 faces) on 16 vCPUs (AMD EPYC), summing to 34 min.", "r²SCAN single point, 20 runs: from 8 s (42 atoms, 16 k-points, cell with vacuum) to 7.6 min (140 atoms, 33 k-points, cell with vacuum) on 16 vCPUs (AMD EPYC), summing to 35 min.", "r²SCAN single point, 6 runs: from 7 s (14 atoms, 48 k-points) to 42 s (28 atoms, 56 k-points) on 4 vCPUs (AMD EPYC), summing to 1.8 min.", "r²SCAN relaxation in a fixed cell, 7 runs (cell with vacuum): from 21 s (42 atoms, 8 k-points, 5 steps) to 7.6 min (140 atoms, 14 k-points, 8 steps) on 16 vCPUs (AMD EPYC), summing to 14 min.", "r²SCAN single point with band energies, 2 runs (cell with vacuum): 79 s (70 atoms, 12 k-points, bands at 29 k-points) and 87 s (84 atoms, 9 k-points, bands at 16 k-points) on 16 vCPUs (AMD EPYC).", "r²SCAN single point with band energies (14 atoms, 48 k-points, bands at 1 k-point): 7 s on 4 vCPUs (AMD EPYC).", "HSE06 single point, 2 runs: 11 s (14 atoms, 48 k-points) and 58 s (56 atoms, 4 k-points, cell with vacuum) on 16 vCPUs (AMD EPYC).", "Together these used 23 vCPU-hours.", "These runs were for 6 cuts of its faces together."]}}